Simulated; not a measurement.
{"material": "amorphous SiO₂/largely crystalline HfO₂ with an oxide layer of 75% Be and 25% Th", "family": "dipole layers between amorphous silica and largely crystalline hafnia", "design": {"dopant": "Be", "codopant": "Th", "share": 25}, "added_cations_1e14_per_cm2": {"Be": 5.44, "Th": 1.81}, "method": "Learned potentials made this structure. NEP89 quenched the two films, and PET-MAD relaxed them, and then, with every mass set to 25 u, melted the middle of the stack at 5000 K, held it at 3200 K for 4.5 ps, cooled it to 1400 K in 9 ps and then to 100 K, and relaxed it. r²SCAN at 500 eV (PAW, Γ point, dipole correction) then relaxed it for up to 12 steps, towards 0.12 eV/Å. Atoms tagged 0 stayed where the potentials put them, and those tagged 2 moved as one body. The undoped stacks' and crystalline oxides' values were calculated beforehand in the DFT code, with the same PAW files. A threshold shift is the vacuum step of a blank, which is the same stack with a layer of HfO₂, less this stack's.", "check_against_measurements": "This method missed its check: for six elements, differences between mean shifts were 0.32 V off, where 0.25 was allowed and predicting no change gives 0.44. That supports a large change's direction, and not its size. The other quantities are unchecked. No measured shift was compared for Be. No measured shift was compared for Th.", "limits": "There is no silicon channel, gate metal or fixed charge, and the layer was put at the interface by hand. The potentials have no explicit long-range electrostatics. PET-MAD's energies favour large dipoles more than r²SCAN's do, so it probably exaggerates differences between layers. The slab's free faces can set its gap. The melt's height is fixed by an assumed volume for each oxide, which the added thickness mostly repeats.", "note": "This is one small glass. Its step scatters from glass to glass by 0.6 to 1.2 V, depending on the layer, so only the mean of many is a prediction. A state's shares are as the DFT code divides it among the atoms, and another division would give other shares.", "zero_of_the_shifts": "The blank only adds HfO₂ to HfO₂, which should shift nothing, yet its vacuum step lies 0.26 ± 0.05 V from that of the stack with no layer, for an unknown cause. So the zero of these shifts is unsure by about that much, and those from the blank were mostly more negative than the measured ones. This layer's mean shift is negative from the blank and positive from the stack with no layer, so the calculation doesn't show which way it moves a threshold.", "threshold_shift_of_all_cells_V": {"mean": -0.109, "standard_error": 0.065, "cells": 127, "mean_from_the_stack_with_no_layer": 0.157}, "r2SCAN": {"vacuum_step_hafnia_less_silica_eV": -1.141, "slab_gap_eV": 4.163, "highest_filled_state_shares": {"O": 0.95, "Si": 0.01, "Hf": 0.02, "Th": 0.01, "Be": 0.01}, "lowest_empty_state_shares": {"O": 0.38, "Si": 0.0, "Hf": 0.62, "Th": 0.0, "Be": 0.0}, "threshold_shift_V": -0.089, "largest_force_left_eV_per_angstrom": 0.444, "dopants": {"Be": {"effective_coordination_number": 3.17, "oxygen_bond_angstrom": 1.55, "share_of_its_oxygens_on_Si": 0.39, "share_of_its_oxygens_on_Hf": 0.61}, "Th": {"effective_coordination_number": 6.19, "oxygen_bond_angstrom": 2.355, "share_of_its_oxygens_on_Si": 0.46, "share_of_its_oxygens_on_Hf": 0.46}}, "Si_O_Si_bridges": 40, "oxygens_on_one_Si": 16, "O_O_bonds": 0}, "structure_from_the_learned_potentials": {"cell_angstrom": [10.5, 10.5, 28.0], "elements": "O Si O O Si Si O O O O O Si O Si O Si O O Si O O O O Si Si O Si O Si O Si O O O Si Si O O Si O O O Si O Si O Si Si Si O O O Si Si O O O Si O O O O O O O Si O O O O O O O O O Hf Hf O O O O O O O O Hf O O O O O O O Hf O O O O O O Hf Hf O O O O Hf O Hf Hf O O O Hf Hf O O O O Hf O O O Hf O Hf O O O Hf Hf Hf O Hf O Hf O Hf Hf Hf Hf O O Hf O O Th O Be Be O Th Be O Be O O O Be Be O O", "tags": "100000110010011000101101101111001010101110010001001100001110001000001010212211122222122112221212211112211111122111121221112122222222221111221111111111111111111111", "positions_angstrom": [[8.412, 9.319, 9.677], [5.124, 1.172, 6.308], [5.323, 3.706, 8.646], [8.865, 1.651, 6.011], [7.66, 2.62, 6.53], [10.136, 1.412, 6.981], [0.014, 3.614, 14.409], [3.933, 0.084, 10.759], [8.237, 4.099, 6.277], [4.528, 6.225, 8.652], [8.16, 7.058, 11.138], [8.641, 9.618, 8.138], [7.549, 8.554, 5.286], [2.608, 10.442, 15.161], [2.339, 1.469, 14.758], [0.167, 6.698, 8.672], [8.772, 8.165, 7.436], [3.753, 8.69, 9.113], [2.89, 9.976, 9.587], [9.89, 0.076, 7.859], [1.374, 2.255, 10.193], [1.364, 9.412, 15.07], [0.75, 8.021, 7.876], [8.727, 9.55, 12.861], [0.672, 8.349, 11.257], [2.434, 0.303, 8.172], [7.489, 8.396, 10.603], [7.237, 9.423, 11.897], [1.764, 3.82, 10.715], [3.142, 4.308, 9.978], [5.025, 7.752, 8.696], [9.002, 6.321, 5.467], [7.458, 2.33, 14.944], [10.246, 2.674, 8.009], [7.778, 2.921, 11.032], [6.013, 2.256, 8.843], [9.908, 9.217, 11.839], [3.163, 4.462, 7.248], [10.414, 2.797, 9.621], [2.756, 8.44, 18.918], [5.938, 1.003, 13.421], [3.552, 1.296, 5.928], [1.809, 5.321, 6.946], [3.649, 9.938, 13.875], [9.44, 5.14, 6.496], [1.423, 5.681, 8.499], [2.34, 0.419, 6.562], [8.212, 5.642, 11.921], [8.935, 7.883, 5.827], [7.305, 10.165, 7.413], [1.609, 9.409, 10.422], [9.584, 5.215, 12.712], [4.047, 4.688, 8.64], [1.264, 8.144, 6.326], [5.156, 1.198, 7.946], [0.493, 4.634, 6.226], [6.093, 8.055, 9.888], [5.94, 1.756, 14.911], [0.248, 4.311, 10.152], [9.471, 5.82, 7.973], [0.996, 1.225, 6.156], [10.416, 8.448, 5.423], [6.445, 2.11, 10.418], [2.024, 6.709, 6.08], [6.22, 2.295, 5.818], [6.49, 9.203, 6.365], [7.465, 2.416, 8.134], [5.609, 8.139, 7.22], [0.081, 7.24, 10.187], [2.268, 9.375, 6.039], [9.085, 2.236, 10.341], [5.518, 10.246, 5.63], [4.187, 4.942, 22.664], [9.728, 6.134, 15.95], [6.672, 10.191, 20.896], [8.146, 3.191, 22.283], [6.604, 6.697, 17.741], [6.883, 5.97, 15.814], [3.36, 7.509, 14.968], [1.422, 3.188, 20.898], [4.189, 8.44, 22.661], [6.669, 3.192, 20.901], [9.394, 3.2, 20.696], [4.19, 1.441, 22.661], [4.889, 2.959, 14.863], [5.557, 4.942, 21.191], [4.147, 10.193, 20.704], [5.606, 8.328, 18.86], [1.333, 3.016, 16.661], [1.422, 6.688, 20.9], [1.747, 1.436, 22.711], [9.442, 1.443, 22.65], [10.354, 1.723, 19.025], [0.308, 4.938, 21.183], [6.332, 8.457, 16.228], [7.001, 8.442, 22.712], [1.746, 4.936, 22.713], [8.175, 0.134, 17.741], [8.262, 7.807, 17.907], [1.187, 10.101, 17.827], [5.058, 10.143, 12.367], [0.311, 8.437, 21.18], [4.143, 6.693, 20.705], [1.233, 7.206, 17.202], [6.922, 2.916, 18.077], [2.634, 4.951, 19.017], [2.988, 3.25, 15.403], [1.676, 4.042, 12.3], [6.353, 10.012, 17.555], [0.312, 1.437, 21.18], [7.002, 1.44, 22.711], [7.912, 2.847, 12.614], [1.31, 7.628, 12.549], [8.774, 3.411, 18.539], [5.082, 3.109, 18.608], [1.747, 8.439, 22.711], [9.321, 3.23, 16.664], [6.671, 6.691, 20.901], [1.424, 10.189, 20.894], [6.849, 7.536, 14.522], [3.717, 3.231, 17.269], [0.045, 8.349, 19.092], [9.44, 4.944, 22.657], [1.698, 3.294, 18.564], [9.442, 8.44, 22.652], [8.148, 6.689, 22.284], [4.142, 3.196, 20.706], [9.394, 6.692, 20.695], [7.0, 4.941, 22.714], [2.892, 3.187, 22.29], [8.148, 10.19, 22.281], [5.559, 1.44, 21.189], [9.397, 10.192, 20.695], [2.894, 10.187, 22.287], [8.124, 5.303, 18.249], [3.57, 6.607, 18.73], [5.213, 0.984, 18.839], [9.82, 6.566, 17.991], [2.894, 6.687, 22.29], [5.56, 8.442, 21.189], [3.175, 10.421, 18.572], [5.442, 5.135, 19.064], [0.045, 4.682, 18.943], [9.868, 10.291, 18.615], [3.442, 10.31, 16.587], [4.508, 6.38, 17.016], [1.058, 7.238, 14.797], [2.618, 5.202, 15.236], [7.949, 1.681, 13.576], [1.366, 8.491, 18.116], [8.561, 8.364, 13.974], [8.376, 4.458, 14.874], [0.318, 4.202, 13.007], [8.791, 0.467, 13.497], [3.647, 6.243, 15.751], [5.364, 8.293, 13.32], [5.828, 0.69, 16.084], [2.579, 1.655, 19.194], [4.069, 8.473, 14.151], [0.099, 3.074, 15.833], [7.714, 4.546, 10.808], [7.217, 5.858, 13.224]]}, "structure_after_r2SCAN": {"cell_angstrom": [10.5, 10.5, 28.0], "elements": "O Si O O Si Si O O O O O Si O Si O Si O O Si O O O O Si Si O Si O Si O Si O O O Si Si O O Si O O O Si O Si O Si Si Si O O O Si Si O O O Si O O O O O O O Si O O O O O O O O O Hf Hf O O O O O O O O Hf O O O O O O O Hf O O O O O O Hf Hf O O O O Hf O Hf Hf O O O Hf Hf O O O O Hf O O O Hf O Hf O O O Hf Hf Hf O Hf O Hf O Hf Hf Hf Hf O O Hf O O Th O Be Be O Th Be O Be O O O Be Be O O", "tags": "100000110010011000101101101111001010101110010001001100001110001000001010212211122222122112221212211112211111122111121221112122222222221111221111111111111111111111", "positions_angstrom": [[8.423, 9.333, 9.683], [5.124, 1.172, 6.308], [5.323, 3.706, 8.646], [8.865, 1.651, 6.011], [7.66, 2.62, 6.53], [10.136, 1.412, 6.981], [-0.192, 3.27, 14.128], [3.835, 0.113, 10.685], [8.237, 4.099, 6.277], [4.528, 6.225, 8.652], [8.14, 6.964, 10.965], [8.641, 9.618, 8.138], [7.549, 8.554, 5.286], [2.418, 9.992, 14.881], [2.071, 0.983, 14.448], [0.167, 6.698, 8.672], [8.772, 8.165, 7.436], [3.753, 8.69, 9.113], [2.827, 9.953, 9.551], [9.89, 0.076, 7.859], [1.426, 2.176, 10.126], [1.185, 8.96, 14.797], [0.75, 8.021, 7.876], [8.617, 9.454, 12.934], [0.606, 8.359, 11.21], [2.434, 0.303, 8.172], [7.502, 8.358, 10.563], [7.207, 9.314, 11.882], [1.811, 3.706, 10.724], [3.151, 4.284, 9.989], [5.025, 7.752, 8.696], [9.002, 6.321, 5.467], [6.82, 2.36, 14.718], [10.246, 2.674, 8.009], [7.816, 2.792, 10.973], [6.013, 2.256, 8.843], [9.87, 9.179, 11.948], [3.163, 4.462, 7.248], [10.45, 2.729, 9.617], [2.07, 8.199, 18.729], [5.777, 0.858, 13.136], [3.552, 1.296, 5.928], [1.809, 5.321, 6.946], [3.499, 9.56, 13.615], [9.44, 5.14, 6.496], [1.423, 5.681, 8.499], [2.34, 0.419, 6.562], [8.224, 5.551, 11.744], [8.935, 7.883, 5.827], [7.305, 10.165, 7.413], [1.511, 9.425, 10.353], [9.583, 5.172, 12.593], [4.047, 4.688, 8.64], [1.264, 8.144, 6.326], [5.156, 1.198, 7.946], [0.493, 4.634, 6.226], [6.076, 8.102, 9.873], [5.338, 1.743, 14.522], [0.297, 4.231, 10.188], [9.471, 5.82, 7.973], [0.996, 1.225, 6.156], [10.416, 8.448, 5.423], [6.463, 2.022, 10.381], [2.024, 6.709, 6.08], [6.22, 2.295, 5.818], [6.49, 9.203, 6.365], [7.465, 2.416, 8.134], [5.609, 8.139, 7.22], [-0.024, 7.279, 10.14], [2.268, 9.375, 6.039], [9.152, 2.102, 10.34], [5.518, 10.246, 5.63], [3.504, 4.627, 22.184], [9.328, 5.896, 15.659], [5.988, 9.876, 20.416], [7.463, 2.876, 21.803], [5.971, 6.382, 17.429], [6.388, 5.783, 15.447], [3.146, 6.988, 14.358], [0.738, 2.873, 20.417], [3.506, 8.125, 22.18], [5.986, 2.877, 20.42], [8.711, 2.885, 20.216], [3.506, 1.126, 22.181], [4.209, 2.816, 14.129], [4.874, 4.627, 20.71], [3.464, 9.878, 20.223], [5.008, 8.094, 18.41], [0.863, 2.428, 16.253], [0.739, 6.373, 20.419], [1.064, 1.121, 22.231], [8.758, 1.128, 22.169], [9.652, 1.366, 18.559], [-0.375, 4.623, 20.702], [5.773, 8.373, 15.692], [6.318, 8.127, 22.232], [1.063, 4.621, 22.232], [7.433, -0.19, 17.314], [7.664, 7.459, 17.475], [0.574, 9.771, 17.392], [4.923, 9.913, 12.176], [-0.372, 8.122, 20.7], [3.46, 6.378, 20.225], [0.933, 6.796, 17.037], [6.306, 2.611, 17.608], [2.143, 4.516, 18.524], [2.313, 2.942, 14.808], [1.65, 3.795, 12.338], [5.541, 9.83, 17.056], [-0.371, 1.122, 20.699], [6.319, 1.125, 22.23], [7.844, 2.69, 12.552], [1.348, 7.506, 12.326], [8.127, 3.039, 18.116], [4.433, 2.843, 18.093], [1.064, 8.124, 22.231], [8.86, 2.888, 16.285], [5.988, 6.376, 20.421], [0.741, 9.874, 20.414], [6.556, 7.353, 14.217], [3.256, 2.907, 16.607], [-0.608, 8.042, 18.62], [8.757, 4.628, 22.176], [1.037, 2.966, 18.122], [8.759, 8.125, 22.172], [7.464, 6.374, 21.804], [3.459, 2.881, 20.226], [8.711, 6.377, 20.215], [6.317, 4.626, 22.234], [2.209, 2.872, 21.81], [7.465, 9.874, 21.801], [4.876, 1.125, 20.709], [8.714, 9.877, 20.215], [2.211, 9.872, 21.807], [7.564, 4.958, 17.792], [2.728, 6.344, 18.207], [4.552, 0.757, 18.487], [9.217, 6.246, 17.661], [2.21, 6.372, 21.81], [4.877, 8.126, 20.709], [2.524, 10.113, 18.266], [4.913, 4.802, 18.613], [-0.551, 4.359, 18.524], [9.162, 9.954, 18.105], [3.152, 9.778, 16.364], [3.96, 6.174, 16.67], [0.794, 6.842, 14.467], [2.051, 4.957, 15.074], [7.484, 1.499, 13.486], [0.779, 8.212, 17.793], [8.375, 8.176, 13.917], [8.036, 4.282, 14.666], [0.154, 3.981, 12.833], [8.472, 0.35, 13.629], [3.292, 5.866, 15.334], [5.154, 7.96, 12.823], [5.098, 0.713, 15.695], [1.9, 1.36, 18.787], [3.805, 8.023, 13.598], [-0.38, 2.603, 15.481], [7.826, 4.399, 10.657], [7.122, 5.693, 12.942]]}, "run_times": ["melt and quench of 2 cells with the learned potential PET-MAD, 64 runs (162 atoms): 2,350 to 7,315 s each on 4 vCPUs (AMD EPYC, Intel Xeon).", "r²SCAN relaxation, 128 runs (162 atoms): 141 to 1,270 s each on 16 vCPUs (AMD EPYC, Intel Xeon).", "HSE06 single point, 4 runs (162 atoms): 645 to 1,052 s each on 16 vCPUs (AMD EPYC, Intel Xeon)."]}